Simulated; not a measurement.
{"formula": "MnPd7Sb2", "space_group": "I4/mmm", "property": "magnetocrystalline anisotropy and orbital moments", "method": {"name": "r²SCAN with spin–orbit coupling, in the projected form, by second variation, summed by tetrahedra", "program": "dft", "known_error": "On 20 ferromagnetic metals in our tests, given their measured structures and orders, it had the measured easy direction for 16 and the anisotropy constant within a factor of two for 10, but another order can reverse its sign. r²SCAN has no unique form for spins that can tilt. On 60 random magnets with small cells, in the DFT code but with smearing, older PAW data and coarser k-meshes, the spin–orbit part in its multicollinear form, which we trust less, differed from the projected form's by a median of 21%, and had the other sign for 6. In the projected form, second variation came within 10% of self-consistent runs for 56 of the 58 of those that had both."}, "notes": ["These values belong to the calculated collinear order, which may well not be the real one, and another order would have others.", "The anisotropy is for 0 K, and includes the dipolar energy. We haven't tested the orbital moments against measurements.", "An element's sites are numbered as they come in the structure.", "The remaining notes are on the crystal's structure and ground state.", "r²SCAN can give a metal moments that are too large, or that the real one lacks, and can choose the wrong order."], "caution": "The crystal's structure or ground state is in some doubt; see the notes after the results.", "values": {"anisotropy_constant_MJ_per_m3": -0.14, "anisotropy_energy_meV_per_magnetic_atom": -0.15, "easy_plane_at_right_angles_to": "c", "direction_is_clear_of_the_k_point_error": true, "field_that_turns_it_out_of_the_plane_T": 1.1, "spin_magnetisation_T": 0.31, "orbital_moments_μB": {"spins along c": {"Mn": 0.016, "Pd1": 0.002, "Pd2": 0.003}, "spins along a": {"Mn": 0.014, "Pd1": 0.006, "Pd2": 0.001}}}, "structure": {"cell": {"a": 4.001, "c": 21.828}, "sites": [["Mn", "2a", 0, 0, 0], ["Pd", "2b", 0, 0, 0.5], ["Pd", "4d", 0, 0.5, 0.25], ["Pd", "8g", 0, 0.5, 0.0878], ["Sb", "4e", 0, 0, 0.3331]], "relaxed_in": "r²SCAN", "starting_structure": "a calculated one from the Alexandria database"}, "ground_state": {"method": "r²SCAN", "program": "dft", "energy_above_hull_meV_per_atom": 52, "magnetic_order": "ferromagnetic", "kind_of_order_is_decided_in_this_method": false}, "notes_on_the_results": {"notes": ["Spin–orbit coupling is added to the collinear state by second variation. In r²SCAN the spin moments within atomic spheres are Mn 4.27, Pd1 0.11, Pd3 0.06 μB.", "The spins lie in the plane at right angles to c. Along c they cost 0.151 meV per magnetic atom more, so K = −0.139 MJ/m³, to within about 0.006 from the k-points and how they are summed.", "In meV per magnetic atom, the energy along a less that along c is made of −0.069 from spin–orbit coupling in second variation with smearing, −0.005 from removing the smearing and −0.078 from the dipolar fields between the atoms (without a sample's shape). Half the change in each element's spin–orbit energy is Mn +0.041, Pd −0.118, Sb +0.008. That splits what two elements cause together equally between them, and would add up to the first part if second order were exact.", "Orbital moments are means over a site's atoms, projected on orthogonalised (Löwdin) atomic orbitals, in second variation, and positive where parallel to the atom's spin.", "As a magnet it has no easy axis, and so no magnetic hardness.", "The dipolar part is summed over the spin density of the run without spin–orbit coupling. It leaves out each atom's field on itself, taking an atom to be all the points that lie nearest to it.", "In its projected form, r²SCAN sees the spin density only along the direction that is being tested, so a tilt of the spins away from that direction has no exchange field.", "The finest k-mesh has 1,944 points. The directions' energies are summed on it by tetrahedra, which have no smearing but converge more slowly with the k-mesh. The density, the spin and orbital moments and the elements' shares have a Gaussian smearing of 0.1 eV. The PAW data and the cutoff, of 528 eV, are the defaults of the DFT code.", "The remaining notes are on the crystal's structure and ground state.", "The magnetic order is undecided, since the lowest states are too close to rank with confidence."]}, "run_times": {"this_property": ["r²SCAN single point (10 atoms, 243 k-points, spin-polarised): 26 s on 4 vCPUs (Intel Xeon).", "NumPy and SciPy, dipolar sum over the spin density: 8 s on 4 vCPUs (Intel Xeon).", "r²SCAN single point with force-theorem magnetic anisotropy, continued from the converged state (10 atoms, 243 k-points, 1,944-point k-mesh for the non-self-consistent bands, spin-polarised): 3.9 min on 4 vCPUs (Intel Xeon).", "Together these used 18 vCPU-minutes."]}}